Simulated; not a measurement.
{"formula": "La2Si", "space_group": "P-62m", "property": "Bader charges", "method": {"name": "r²SCAN, with Bader's analysis of the density", "program": "our DFT code", "known_error": "In our tests on over 100 crystals, our DFT code's and VASP's mean charges of an element differed by 0.01 e in the median, and by about 0.3 e at most, in perchlorates, where our DFT code's match a calculation with all the electrons."}, "notes": ["Sites are numbered by element in the order of the structure's list, and are given only where an element's atoms differ by 0.05 e or more.", "A Bader charge is not an oxidation state: in a salt it's usually smaller, and in an alloy it also counts how the atoms share the space.", "Our own script averages the atoms' charges, and gives any maximum of the density on a bond between two like atoms of a non-metal or metalloid to those atoms.", "Electrons between the atoms, as in an electride, count as an atom's unless the density has a maximum there."], "caution": "The crystal's structure or ground state is in some doubt; see the notes after the results.", "values": {"mean_charges_e": {"La": 0.96, "Si": -1.92}, "charges_of_unlike_sites_e": {"La1": 1.03, "La2": 0.9, "Si1": -1.96, "Si2": -1.9}, "mean_basin_volumes_Å3": {"La": 27.4, "Si": 33.5}}, "structure": {"cell": {"a": 8.306, "c": 4.434}, "sites": [["La", "3f", 0.4172, 0, 0], ["La", "3g", 0.7374, 0, 0.5], ["Si", "1a", 0, 0, 0], ["Si", "2d", "1/3", "2/3", 0.5]], "relaxed_in": "r²SCAN", "starting_structure": "a calculated one from the Alexandria database"}, "ground_state": {"method": "r²SCAN", "program": "our DFT code", "energy_above_hull_meV_per_atom": 6, "magnetic_order": "antiferromagnetic"}, "notes_on_the_results": {"notes": ["The remaining notes are on the crystal's structure and ground state.", "DFT often gives a metal weak moments that the real one lacks, so this one's may not be real.", "In its magnetic order, a distortion shifts atoms by up to 0.02 Å, which is averaged out in the structure that is given."]}, "run_times": {"this_property": ["Our DFT code, r²SCAN single point with Bader charges, 2 runs (18 atoms, 198 k-points, spin-polarised): 11 to 13 min each on 16 vCPUs (AMD EPYC)."]}}